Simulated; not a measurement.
{"formula": "Mn2CrSbO6", "space_group": "P2_1/c", "property": "effective masses", "method": {"name": "r²SCAN+U without spin–orbit coupling or phonons, as the bare bands' conductivity masses, averaged over each edge's carriers at 300 K", "program": "The DFT code and BoltzTraP2 26.3.1"}, "notes": ["A carrier's mass is the harmonic mean over directions.", "The distance to the next band is the least at one k-point, among the states within 0.1 eV of the edge.", "The moments are held in their order, which a real crystal may have lost at 300 K. Another order, even of nearly the same energy, can halve or double a heavy mass.", "These masses can depend strongly on the U, and with the same U two codes differed by a quarter in one of our tests. Real carriers in such a crystal may hop as small polarons, which are left out.", "The remaining notes are on the crystal's structure and ground state.", "In our tests on oxides, the gap in r²SCAN with a U missed measured ones by 0.5 eV on average, and was about as often too wide as too narrow.", "r²SCAN+U can choose the wrong magnetic order, or give one to a crystal that really has none."], "caution": "Some of these results are doubtful; see the notes after them.", "structure": {"cell": {"a": 5.225, "b": 5.375, "c": 9.17, "beta": 124.25}, "sites": [["Mn", "4e", 0.2334, 0.0517, 0.7471], ["Cr", "2a", 0, 0, 0], ["Sb", "2d", 0.5, 0, 0.5], ["O", "4e", 0.1291, 0.1915, 0.4395], ["O", "4e", 0.2472, 0.694, 0.4344], ["O", "4e", 0.3714, 0.0543, 0.2512]], "relaxed_in": "r²SCAN+U (U = 1.7 eV on Mn and 1 eV on Cr)", "starting_structure": "a measured one from the Crystallography Open Database"}, "values": {"electron_mass_mₑ": 1.4, "electron_masses_by_direction_mₑ": {"along b": 1.2, "at 28° from the normal to the ab plane": 1.3, "at 28° from a": 1.8}, "electron_density_of_states_mass_mₑ": 1.4, "effective_density_of_conduction_states_at_300_K_per_cm3": 4.3e+19, "distance_to_the_next_conduction_band_of_its_spin_eV": 0.0, "hole_mass_mₑ": 3.7, "hole_masses_by_direction_mₑ": {"at 27° from a": 2.6, "along b": 4.3, "at 27° from the normal to the ab plane": 5.1}, "hole_density_of_states_mass_mₑ": 5.4, "effective_density_of_valence_states_at_300_K_per_cm3": 3.2e+20, "distance_to_the_next_valence_band_of_its_spin_eV": 0.0}, "ground_state": {"method": "r²SCAN+U", "program": "dft", "energy_above_hull_meV_per_atom": 31, "magnetic_order": "antiferromagnetic"}, "notes_on_the_results": {"notes": ["Two bands of one spin meet at the valence top.", "The magnetic cell is twice as large as the crystal's primitive cell. That folds the bands, so the next band can be the same one, brought from another wavevector."], "on_the_method": {"known_error": "We have no test on magnets or on bands as narrow as its holes', whose masses depend strongly on the functional and the U, and whose real carriers often hop as small polarons."}}, "run_times": {"this_property": ["r²SCAN+U single point with band energies, 7 runs (40 atoms, 96 k-points, spin-polarised): from 60 s (bands at 39 k-points) to 3.4 min (bands at 263 k-points) on 16 vCPUs (AMD EPYC), summing to 17 min.", "BoltzTraP2, band interpolation and Boltzmann transport (40 atoms, 22 bands, 539 irreducible k-points): 6 s on 4 vCPUs (AMD EPYC).", "Together these used 4.4 vCPU-hours."]}}